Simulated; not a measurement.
{"title": "A matched pair for the selective deposition of Ru: Ru(EtCp)₂, with aniline as the inhibitor, on Ru(0001) and on dried SiO₂", "precursor": "Ru(EtCp)₂ [bis(ethylcyclopentadienyl)ruthenium]", "inhibitor": "aniline", "co-reactant": "H₂ [hydrogen]", "series": ["Selective deposition: Ru(EtCp)₂ [bis(ethylcyclopentadienyl)ruthenium], after aniline, on two surfaces. The first is bare Ru(0001), and the second is each member in turn"], "method": "Plane-wave PAW DFT, on periodic slabs. Learned potentials quenched any glass and proposed the poses and paths, and r²SCAN+rVV10 refined the lowest, so it gives the structures, bond lengths and charges. The other functionals' energies are single points on those structures, with hybrids only where the slab has a gap. A lower pose or path may exist, and only a few sorts of first reaction were searched. On a layer those were up to three sorts at what is left of the surface, and one attack on the inhibitor.", "known_errors": "Such calculations failed our test of whether they predict a measured selectivity. A kinetic rule, which we fixed beforehand, turned their energies into a call of growth on one surface, on the other, or with no selectivity. It was right for 22 of 50 published cases (44%), where always saying “no selectivity” is right for 25. Of the 25 selective cases it got 6 and had 3 backwards, and it called 9 of the other 25 selective. Where all the functionals agreed it was right for 19 of 38. On 24 further cases it got 11, as does that same guess. This tests the slabs, the energies and that rule together, and says nothing of any one energy's accuracy. The simpler comparisons of rates that are given here weren't tested themselves, and neither they nor the methods' agreement should be read as a forecast of whether or where a film grows. Each surface is one small, ideal patch, which is taken to stay as it is. A rate is that of the most reactive site that was found, however scarce, so a face with few such sites can seem as reactive as one with many. Steps, grain boundaries, dirt, later reactions, the precursor's decomposition in the gas and the growth of nuclei are left out, so a ratio of first steps' rates isn't a film's selectivity. This method's transition states missed our check against measurements: r²SCAN+rVV10 put 18 of 19, mostly of small molecules on silicon and metals, lower against the gas than experiments do, and was off by 0.38 eV on average (76% of their mean size, or 3.7 decades in a rate at 250 °C), and rev-vdW-DF2 by 0.30 eV (59%). A second check judged r²SCAN+rVV10's mean errors by pass marks that we fixed beforehand. Its measurements are mostly of small molecules, and its desorptions mostly of weakly bound ones, near 200 K. The 55 free-energy barriers to desorption from metals were 22% off, mostly too high, which passes, but is no better than guessing one value for all (rev-vdW-DF2 was 30% off, mostly too low, and misses). Without Au and Ag r²SCAN+rVV10's error is 32%, which would miss. The 31 on bare oxides and graphite were 18% off, which passes (rev-vdW-DF2 was 29% off, and misses). The 20 prefactors of desorption were 1.5 decades off, mostly too high, which only just passes, but is no better than guessing one value for all. The 16 free-energy barriers to a first reaction on metals were 26% off, mostly too low, which misses (rev-vdW-DF2 was 26% off, mostly too low, and misses). The 14 free-energy barriers to a layer's decomposition on metals were 51% off, mostly too high, which misses, and is no better than guessing one value for all (rev-vdW-DF2 was 50% off, and misses). The worst was four times too high, in a perfect layer that left its fragments no free site, and 3 more layers gave no value. The 10 chances that a precursor reacts at a collision were 4.2 decades off, too high in 8, which misses, and is no better than guessing one value for all (rev-vdW-DF2 was 4.0 decades off, too high in 8, and misses). About half of those references are our estimates from the dose that saturates a face, whereas the calculation is for its best site. The 12 chances that H₂ or CH₄ reacts at a collision with a metal were 1.6 decades off, too high in 12, which passes (rev-vdW-DF2 was 1.0 decades off, too high in 10, and passes). The 43 full layers' densities were 27% off, which misses. On metals the outcome was right for 42 of 43 molecules that react on heating, and 18 of 27 that leave whole, which misses. Another 5 of its slowest cases hadn't ended. No rate was checked for a precursor of Mo, Ru or Hf, on a native oxide, or for any precursor on a layer. The dried SiO₂ slab isn't in its lowest form. The values here count from the slab as it was prepared, unless they say otherwise. ", "definitions": "Energies are electronic ones, in eV, with no zero-point term. A binding energy, a top and a reaction energy count from the surface and the molecule apart, and are negative where they lie lower. A reaction's top is its highest saddle, or what stands in for one, and its products may lie higher still. Its barrier is that top above the whole molecule's bound state, as it's given. No barrier was searched between that state and the gas or a path's start, so the desorption barrier is taken as the binding's size. A reaction's values are those of the site where its path was followed, and its product may lie lower at another. A table of the fastest reaction's rates takes each method's own fastest at each temperature. But on a layer each reaction's way in from the gas was followed too, and gives the top where it's the harder step. A layer's loss counts from the intact layer, with any co-reactant apart. It's that of one of the better-held molecules, so a weaker one may go sooner, and the last ones later. A method that has no value for it is given r²SCAN+rVV10's in the fates. Those and the uptakes are a freshly dosed layer's, before any co-reactant. A star marks what is bound to the surface, and ·H a molecule or ligand that has taken up a hydrogen.", "rates": {"about": "Rates are by transition-state theory, from each named method's energies on r²SCAN+rVV10's structures, with a value for each temperature. The spread is the range of the methods' logarithms. rev-vdW-DF2 and optB88-vdW are close kin, so their agreement shows little. Gases are ideal, with their translation, rigid rotation, symmetry number and spin. Calculated vibrations are r²SCAN+rVV10's harmonic ones, of the whole molecule and of the surface's light atoms that it engages. A small imaginary one counts as real, and any under 50 cm⁻¹ is raised to that. Estimated vibrations come from a rule of ours, which turns a gas's rigid motions into soft vibrations and is fitted to calculated ones, so their prefactors are only typical ones. On 919 calculated states, most of them outside that fit, it misses the free energy's thermal part by 12% on average (about 13-fold in a rate at 280 °C), and by far more with bulky ligands, so it's shifted to match a like calculated state where there is one. For a bulky precursor that is bonded or reacting on an insulator's layer, that shift instead comes from fits of ours to how tightly its structure is held, made on about 4,000 calculated states. With each face left out in turn, they miss those states' thermal part by 5% on average (about threefold in a rate at 250 °C). They're less sure in the most crowded states, and at a top that is no saddle. On a conductor's layer the same fits are used, and are less sure, since they were made on insulators. They're corrected there by half of their mean miss on the clean face, for that precursor or else for others. Every site is taken to cover 0.2 nm², to match the calculated one, to ignore its neighbours and to trap each molecule that strikes it while it's empty. Desorption follows from that by detailed balance. “At once” marks a constant over kT/h, about 10¹³ s⁻¹, where this theory fails and no spread is given. A reaction's rate is how fast an unreacted site is converted for good, if that were its only reaction. A product can fall back until its by-product leaves, or until a further step uses it up, which is assumed to take a second. Only the time that a site spends unreacted is counted, so a rate can exceed that step's. A layer's group that leaves as a molecule counts as lost only once it's in the gas. An H atom that splits off an arriving molecule on a metal is assumed not to return. The rate includes the wait for a molecule, so it can't exceed the collisions, and methods that all reach that limit may still differ on the barrier. Tunnelling, other conformers and a weakly bound molecule's free gliding are left out, so the spread isn't the whole error. These are single steps on an ideal face, and not rates of growth.", "celsius": [150, 250, 350], "pressures_Pa": {"precursor": 10, "inhibitor": 100, "co-reactant": 100}}, "surfaces": {"Ru(0001)": {"is": "bare Ru(0001)", "work_function_eV": {"r²SCAN+rVV10": 5.15}}, "dried SiO₂": {"is": "dried amorphous SiO₂, with strained, exposed Si and 1.4 free OH per nm²", "note": "This is one patch of 1.5 nm² of one glass, whose sites differ from each other and from other patches'. It has strained small rings, and hollows about 5 Å deep. Its two silanols are a vicinal pair, with no hydrogen bond. One top Si is strongly flattened, and may be unusually reactive.", "slab's_band_edges_from_the_vacuum_eV": {"r²SCAN+rVV10": {"highest_filled": -8.0, "lowest_empty": -2.2}, "HSE06-D3(BJ)": {"highest_filled": -8.93, "lowest_empty": -2.02}}}}, "precursor_on_the_clean_surfaces": {"Ru(0001)": {"cell": "1.01 nm², 64 atoms before the gas, 3×3 k-points and 510 eV", "doubts": ["Some of these results are doubtful; see the notes after them."], "whole_molecule": {"held_by": "3 bonds between its Ru and the face's Ru and 5 bonds between its C and the face's Ru", "shortest_distances_Å": {"its Ru to the face's Ru": 2.56, "its C to the face's Ru": 2.14}, "its_most_stretched_bond": "Ru–C, by 114%", "bader_charge_of_the_bound_molecule_e": -0.38, "binding_energy_eV": {"r²SCAN+rVV10": -3.15, "rev-vdW-DF2": -2.7, "optB88-vdW": -2.62, "spread": "0.53 eV (17%)"}, "vibrations": "calculated", "desorption": {"log10_prefactor_per_second_at_250_C": 18.1, "log10_rate_constant_per_second": {"r²SCAN+rVV10": [-20.3, -13.0, -8.0], "rev-vdW-DF2": [-15.0, -8.6, -4.3], "optB88-vdW": [-14.0, -7.9, -3.7], "spread": [6.3, 5.1, 4.3]}}}, "fastest_reaction_by_r²SCAN+rVV10_at_250_C": {"equation": "Ru(EtCp)₂ → C₁₄H₁₇Ru* + H*, by C–H scission", "doubts": ["Its top is the highest structure on the lowest way through all that DFT's search calculated, and may be no true saddle.", "Some of these results are doubtful; see the notes after them."], "sort": "scission of one of its C–H bonds", "lengths_at_its_top_Å": {"C–H, parting": 1.44}, "bader_charge_of_the_gas's_atoms_at_its_end_e": -0.59, "barrier_eV": {"r²SCAN+rVV10": 0.21, "rev-vdW-DF2": 0.18, "optB88-vdW": 0.22, "spread": "0.04 eV (19%)"}, "reaction_energy_eV": {"r²SCAN+rVV10": -3.94, "rev-vdW-DF2": -3.44, "optB88-vdW": -3.31, "spread": "0.63 eV (16%)"}, "vibrations": "calculated", "log10_prefactor_per_second_at_250_C": 13.0, "notes_on_the_results": {"doubts": ["An approximate top stands in for its transition state, so its rate is rough.", "On its path the molecule comes near its periodic image, so the values include that contact."]}}, "log10_rate_of_the_fastest_reaction_per_site_per_second": {"r²SCAN+rVV10": [4.2, 4.1, 4.1], "rev-vdW-DF2": [4.2, 4.1, 4.1], "optB88-vdW": [4.2, 4.1, 4.1], "spread": [0.0, 0.0, 0.0]}, "other_reactions": [{"equation": "Ru(EtCp)₂ → Ru(EtCp)* + EtCp*", "no_result": "DFT followed it, but its top, its product or its rate was unsound, so its values are left out. As calculated it wasn't clearly faster than those that are given, though it might be."}], "notes_on_the_results": {"doubts": ["The bound molecule comes within 2.3 Å of its periodic image, so its energy includes that contact.", "The bound molecule has a bond far longer than in the gas (Ru–C, by 114%), so it's only loosely called whole. Its binding, and the barriers that count from it, are those of a molecule that has already opened or partly come apart."]}}, "dried SiO₂": "It isn't given here."}, "inhibitor_on_the_clean_surfaces": {"Ru(0001)": {"cell": "1.01 nm², 64 atoms before the gas, 3×3 k-points and 510 eV", "whole_molecule": {"held_by": "3 bonds between its C and the face's Ru and 1 bond between its N and the face's Ru", "shortest_distances_Å": {"its C to the face's Ru": 2.15, "its N to the face's Ru": 2.21}, "its_most_stretched_bond": "C–C, by 4%", "bader_charge_of_the_bound_molecule_e": -0.29, "binding_energy_eV": {"r²SCAN+rVV10": -3.48, "rev-vdW-DF2": -3.03, "optB88-vdW": -2.75, "spread": "0.73 eV (21%)"}, "vibrations": "calculated", "desorption": {"log10_prefactor_per_second_at_250_C": 19.0, "log10_rate_constant_per_second": {"r²SCAN+rVV10": [-22.2, -14.3, -8.9], "rev-vdW-DF2": [-16.8, -10.0, -5.3], "optB88-vdW": [-13.5, -7.2, -3.0], "spread": [8.7, 7.1, 5.9]}}}, "fastest_reaction_by_r²SCAN+rVV10_at_250_C": {"equation": "aniline → NHPh* + H*, by N–H scission", "doubts": ["Some of these results are doubtful; see the notes after them."], "sort": "scission of its N–H bond", "lengths_at_its_top_Å": {"N–H, parting": 1.45}, "bader_charge_of_the_gas's_atoms_at_its_end_e": -1.01, "barrier_eV": {"r²SCAN+rVV10": 0.95, "rev-vdW-DF2": 0.91, "optB88-vdW": 0.94, "spread": "0.04 eV (4%)"}, "top_eV": {"r²SCAN+rVV10": -2.53, "rev-vdW-DF2": -2.12, "optB88-vdW": -1.8, "spread": "0.73 eV (29%)"}, "vibrations": "calculated and estimated", "log10_prefactor_per_second_at_250_C": 13.3, "notes_on_the_results": {"doubts": ["By r²SCAN+rVV10 at 250 °C its H could return within a second, so its rate holds only if that H is carried off.", "Its reaction energy is that of a lower form of the product, to which no way was calculated."]}}, "other_reactions": [{"equation": "aniline → C₆H₆N* + H*, by C–H scission", "r²SCAN+rVV10": {"top_eV": -2.55}}]}, "dried SiO₂": {"cell": "1.45 nm², 95 atoms before the gas, 1×1 k-points and 540 eV", "whole_molecule": {"held_by": "1 bond between its N and the face's Si and 1 hydrogen bond between its H and the face's O", "shortest_distances_Å": {"its N to the face's Si": 1.92, "its H to the face's O": 2.27}, "its_most_stretched_bond": "N–C, by 5%", "bader_charge_of_the_bound_molecule_e": 0.08, "binding_energy_eV": {"rev-vdW-DF2": -1.64, "optB88-vdW": -1.87, "HSE06-D3(BJ)": -1.85, "ωB97M-V": -1.86}, "vibrations": "calculated", "desorption": {"log10_prefactor_per_second_at_250_C": 18.4, "log10_rate_constant_per_second": {"rev-vdW-DF2": [0.6, 4.0, 6.3], "optB88-vdW": [-2.1, 1.9, 4.5], "HSE06-D3(BJ)": [-1.9, 2.0, 4.6], "ωB97M-V": [-2.0, 1.9, 4.5]}}}, "fastest_reaction_by_r²SCAN+rVV10_at_250_C": {"equation": "aniline → NHPh* + H*, by N–H scission, opening one of the face's Si–O bonds", "doubts": ["Some of these results are doubtful; see the notes after them."], "sort": "scission of its N–H bond", "lengths_at_its_top_Å": {"N–H, parting": 1.1, "O–Si, parting": 2.35, "H–O, forming": 1.49, "N–Si, forming": 1.84}, "bader_charge_of_the_gas's_atoms_at_its_end_e": -0.11, "barrier_eV": {"r²SCAN+rVV10": 0.67, "rev-vdW-DF2": 0.6, "optB88-vdW": 0.65, "HSE06-D3(BJ)": 0.68, "ωB97M-V": 0.75, "spread": "0.15 eV (22%)"}, "top_eV": {"r²SCAN+rVV10": -1.11, "rev-vdW-DF2": -1.04, "optB88-vdW": -1.22, "HSE06-D3(BJ)": -1.17, "ωB97M-V": -1.11, "spread": "0.18 eV (16%)"}, "vibrations": "calculated", "log10_prefactor_per_second_at_250_C": 13.1, "notes_on_the_results": {"doubts": ["By r²SCAN+rVV10 at 250 °C its product mostly falls back, so its rate rests on the assumed further step, and would be higher if that is quicker."]}}}}, "inhibitor_layers": {"Ru(0001)": {"form": "a layer of C₆H₆N from aniline, held by N–Ru and C–Ru bonds (aniline → C₆H₆N* + ½ H₂)", "molecules_in_the_cell": 3, "molecules_per_nm2": 1.9, "height_Å": 2.6, "bonds_to_the_face": {"N–Ru": {"for_each_molecule": 1.0, "mean_Å": 2.14}, "C–Ru": {"for_each_molecule": 4.7, "mean_Å": 2.28}}, "share_of_the_face_hidden_from_above": 0.74, "widest_opening_from_above_Å": 3.6, "widest_opening_with_one_missing_Å": 6.8, "energy_of_adding_the_first_eV": {"r²SCAN+rVV10": -2.85, "rev-vdW-DF2": -2.47, "optB88-vdW": -2.26, "spread": "0.59 eV (21%)"}, "loss_by_H₂": {"equation": "C₆H₆N* + H₂ → aniline + H*", "doubts": ["Some of these results are doubtful; see the notes after them."], "top_eV": {"rev-vdW-DF2": -0.07, "optB88-vdW": 0.04}, "note": "In r²SCAN+rVV10 its top is crossed far faster than this, and the rate is set by the escape of what leaves.", "reaction_energy_with_the_by_product_adsorbed_eV": {"rev-vdW-DF2": -0.86, "optB88-vdW": -0.77}, "reaction_energy_with_the_by_product_in_the_gas_eV": {"r²SCAN+rVV10": 1.84, "rev-vdW-DF2": 1.58, "optB88-vdW": 1.45, "spread": "0.39 eV (21%)"}, "vibrations": "calculated", "log10_rate_per_molecule_per_second": {"r²SCAN+rVV10": [-14.5, -9.3, -6.3], "rev-vdW-DF2": [-10.7, -6.8, -4.2], "optB88-vdW": [-9.2, -5.6, -3.2], "spread": [5.3, 3.7, 3.1]}, "notes_on_the_results": {"doubts": ["The layer is crowded, in that its weakest molecule gains 0.5 eV less than a lone one in r²SCAN+rVV10. Any one molecule's loss can relieve that, so a fast loss may only thin the layer."]}}}, "dried SiO₂": {"form": "a layer of C₆H₆N and H from aniline, held by N–Si bonds, in which each molecule has opened one of the face's own bonds (aniline → C₆H₆N* + H*)", "doubts": ["Some of these results are doubtful; see the notes after them."], "molecules_in_the_cell": 2, "molecules_per_nm2": 1.4, "height_Å": 2.9, "bonds_to_the_face": {"N–Si": {"for_each_molecule": 1.0, "mean_Å": 1.72}}, "hydrogen_bonds": {"the face's O–H to its N": {"for_each_molecule": 0.5, "mean_Å": 1.77}}, "share_of_the_face_hidden_from_above": 0.47, "widest_opening_from_above_Å": 5.3, "widest_opening_with_one_missing_Å": 9.9, "face's_protons_left_in_the_cell": {"O–H": 4}, "energy_of_adding_the_first_eV": {"r²SCAN+rVV10": -2.66, "rev-vdW-DF2": -2.34, "optB88-vdW": -2.59, "HSE06-D3(BJ)": -2.81, "ωB97M-V": -2.67, "spread": "0.47 eV (18%)"}, "loss_by_H₂": {"equation": "C₆H₆N* + H₂ → aniline + H*", "doubts": ["Some of these results are doubtful; see the notes after them."], "top_eV": {"r²SCAN+rVV10": 2.28, "rev-vdW-DF2": 2.25, "optB88-vdW": 2.3, "HSE06-D3(BJ)": 2.23, "ωB97M-V": 2.38, "spread": "0.15 eV (7%)"}, "reaction_energy_with_the_by_product_in_the_gas_eV": {"r²SCAN+rVV10": 1.2, "rev-vdW-DF2": 1.06, "optB88-vdW": 1.27, "HSE06-D3(BJ)": 1.15, "ωB97M-V": 1.19, "spread": "0.21 eV (17%)"}, "the_same_with_the_product_settled_to_a_lower_form_which_the_rates_do_not_use_eV": {"r²SCAN+rVV10": 0.96, "rev-vdW-DF2": 0.87, "optB88-vdW": 1.07, "HSE06-D3(BJ)": 0.94, "ωB97M-V": 0.94, "spread": "0.20 eV (21%)"}, "vibrations": "calculated", "log10_rate_per_molecule_per_second": {"r²SCAN+rVV10": [-23.8, -18.5, -15.0], "rev-vdW-DF2": [-23.4, -18.2, -14.7], "optB88-vdW": [-24.1, -18.7, -15.1], "HSE06-D3(BJ)": [-23.2, -18.0, -14.5], "ωB97M-V": [-25.1, -19.6, -15.8], "spread": [1.9, 1.6, 1.3]}, "notes_on_the_results": {"doubts": ["Another proposed path, which might be lower, came to nothing in DFT.", "A stretch of its way has no located saddle, and a higher one may lie there."]}}, "notes_on_the_results": {"doubts": ["The layer that we call full hides 47% of the face, not counting the face's own groups, and has an opening 5.3 Å wide. One more molecule can be added, and only our criterion on its energy stops the layer there.", "Its first molecule's energy is -2.66 eV in r²SCAN+rVV10, where the separate calculation of its reactions on the clean face gave -1.99, at another site or in another pose or cell.", "The layer with a hole lies 1.3 eV above the best packing of as many molecules, and one of its face's atoms is 2.4 Å from its place on the clean face. So the hole may be more reactive than a site that was never filled."]}}}, "precursor_on_a_full_layer": {"Ru(0001)": {"cell": "1.57 nm², with 139 atoms in the slab and its layer, 2×2 k-points and a cutoff of 510 eV", "not_searched": ["No further reaction was searched, since in the learned potential the precursor reacts freely with the face itself."], "whole_molecule": {"held_by": "no bond or hydrogen bond, going by distances", "shortest_distances_Å": {"its H to the face's Ru": 2.76}, "height_of_its_Ru_above_the_undisturbed_layer's_highest_heavy_atom_Å": 3.2, "bader_charge_of_the_bound_molecule_e": -0.05, "binding_energy_eV": {"r²SCAN+rVV10": -1.04, "rev-vdW-DF2": -0.87, "optB88-vdW": -1.16, "spread": "0.29 eV (28%)"}, "vibrations": "estimated", "desorption": {"log10_prefactor_per_second_at_250_C": 18.2, "log10_rate_constant_per_second": {"r²SCAN+rVV10": [7.2, 9.3, 10.8], "rev-vdW-DF2": [9.2, 11.0, 12.1], "optB88-vdW": [5.8, 8.2, 9.8], "spread": [3.4, 2.8, 2.3]}}}, "fastest_reaction_by_r²SCAN+rVV10_at_250_C": {"equation": "Ru(EtCp)₂ → C₁₄H₁₇Ru* + H*, by C–H scission", "doubts": ["Some of these results are doubtful; see the notes after them."], "sort": "scission of one of its C–H bonds", "lengths_at_its_top_Å": {"C–H, parting": 1.45}, "barrier_eV": {"r²SCAN+rVV10": 0.27, "rev-vdW-DF2": 0.42, "optB88-vdW": 0.59, "spread": "0.32 eV (119%)"}, "top_eV": {"r²SCAN+rVV10": -0.77, "rev-vdW-DF2": -0.44, "optB88-vdW": -0.57, "spread": "0.33 eV (43%)"}, "reaction_energy_eV": {"r²SCAN+rVV10": -1.58, "rev-vdW-DF2": -1.19, "optB88-vdW": -1.29, "spread": "0.39 eV (25%)"}, "vibrations": "estimated", "log10_prefactor_per_second_at_250_C": 12.8, "notes_on_the_results": {"doubts": ["By r²SCAN+rVV10 at 250 °C its H could return within a second, so its rate holds only if that H is carried off."]}}, "log10_rate_of_the_fastest_reaction_per_site_per_second": {"r²SCAN+rVV10": [4.2, 4.1, 4.1], "rev-vdW-DF2": [4.1, 3.7, 3.0], "optB88-vdW": [4.2, 4.1, 3.8], "spread": [0.1, 0.4, 1.1]}}, "dried SiO₂": {"note": "These take the layer as given, though r²SCAN+rVV10 doesn't show it to stay at 350 °C.", "cell": "1.45 nm², with 123 atoms in the slab and its layer, 1×1 k-points and a cutoff of 540 eV", "whole_molecule": {"held_by": "no bond or hydrogen bond, going by distances", "shortest_distances_Å": {"its C to the face's H": 2.08}, "height_of_its_Ru_above_the_undisturbed_layer's_highest_heavy_atom_Å": 1.0, "bader_charge_of_the_bound_molecule_e": 0.06, "binding_energy_eV": {"r²SCAN+rVV10": -0.97, "rev-vdW-DF2": -0.85, "optB88-vdW": -1.22, "HSE06-D3(BJ)": -1.06, "ωB97M-V": -1.09, "spread": "0.37 eV (38%)"}, "vibrations": "estimated", "desorption": {"log10_prefactor_per_second_at_250_C": 18.2, "log10_rate_constant_per_second": {"r²SCAN+rVV10": [8.1, 10.0, 11.3], "rev-vdW-DF2": [9.4, 11.1, 12.2], "optB88-vdW": [5.0, 7.6, 9.3], "HSE06-D3(BJ)": [7.0, 9.1, 10.6], "ωB97M-V": [6.6, 8.9, 10.4], "spread": [4.4, 3.5, 2.9]}}}, "fastest_reaction_by_r²SCAN+rVV10_at_250_C": {"equation": "Ru(EtCp)₂ → RuC₁₄H₁₇* + H*", "doubts": ["Some of these results are doubtful; see the notes after them."], "sort": "a reaction in which the face's O–Si bond parts", "lengths_at_its_top_Å": {"O–Si, parting": 1.82, "H–O, forming": 1.36, "C–Si, forming": 1.95}, "barrier_eV": {"r²SCAN+rVV10": 2.4, "rev-vdW-DF2": 2.22, "optB88-vdW": 2.35, "HSE06-D3(BJ)": 2.51, "ωB97M-V": 2.67, "spread": "0.45 eV (19%)"}, "top_eV": {"r²SCAN+rVV10": 1.43, "rev-vdW-DF2": 1.37, "optB88-vdW": 1.13, "HSE06-D3(BJ)": 1.46, "ωB97M-V": 1.58, "spread": "0.45 eV (31%)"}, "reaction_energy_eV": {"r²SCAN+rVV10": 0.38, "rev-vdW-DF2": 0.43, "optB88-vdW": 0.12, "HSE06-D3(BJ)": 0.3, "ωB97M-V": 0.3, "spread": "0.31 eV (82%)"}, "vibrations": "estimated", "log10_prefactor_per_second_at_250_C": 13.1, "notes_on_the_results": {"doubts": ["By r²SCAN+rVV10 at 250 °C its product mostly falls back, so its rate rests on the assumed further step, and would be higher if that is quicker."]}}, "log10_rate_of_the_fastest_reaction_per_site_per_second": {"r²SCAN+rVV10": [-19.4, -18.4, -16.6], "rev-vdW-DF2": [-20.0, -18.9, -17.0], "optB88-vdW": [-16.3, -15.9, -14.3], "HSE06-D3(BJ)": [-18.6, -17.7, -17.1], "ωB97M-V": [-19.5, -17.6, -17.0], "spread": [3.7, 3.0, 2.8]}, "other_reactions": [{"equation": "[C₆H₅N]H* + Ru(EtCp)₂ → [C₆H₅N]Ru(EtCp)* + EtCpH, where the inhibitor's group is in square brackets", "r²SCAN+rVV10": {"top_eV": 1.9, "reaction_energy_with_the_by_product_in_the_gas_eV": 1.9}}]}}, "precursor_on_a_layer_with_one_molecule_missing": {"Ru(0001)": {"cell": "1.57 nm², with 126 atoms in the slab and its layer, 2×2 k-points and a cutoff of 510 eV", "not_searched": ["No further reaction was searched, since in the learned potential the precursor reacts freely with the face itself."], "whole_molecule": {"held_by": "bonding of its Ru to the face's Ru and bonding of its C to the face's Ru", "shortest_distances_Å": {"its C to the face's Ru": 2.17, "its Ru to the face's Ru": 2.52}, "height_of_its_Ru_above_the_undisturbed_layer's_highest_heavy_atom_Å": 0.0, "bader_charge_of_the_bound_molecule_e": -0.59, "binding_energy_eV": {"r²SCAN+rVV10": -1.99, "rev-vdW-DF2": -1.62, "optB88-vdW": -1.64, "spread": "0.37 eV (19%)"}, "vibrations": "estimated", "desorption": {"log10_prefactor_per_second_at_250_C": 19.0, "log10_rate_constant_per_second": {"r²SCAN+rVV10": [-4.4, 0.1, 3.1], "rev-vdW-DF2": [0.0, 3.7, 6.1], "optB88-vdW": [-0.2, 3.5, 6.0], "spread": [4.4, 3.6, 3.0]}}}, "fastest_reaction_by_r²SCAN+rVV10_at_250_C": {"equation": "Ru(EtCp)₂ → C₁₄H₁₇Ru* + H*, by C–H scission", "sort": "scission of one of its C–H bonds", "lengths_at_its_top_Å": {"C–H, parting": 1.45}, "barrier_eV": {"r²SCAN+rVV10": 0.37, "rev-vdW-DF2": 0.4, "optB88-vdW": 0.53, "spread": "0.16 eV (43%)"}, "top_eV": {"r²SCAN+rVV10": -1.63, "rev-vdW-DF2": -1.22, "optB88-vdW": -1.11, "spread": "0.52 eV (32%)"}, "reaction_energy_eV": {"r²SCAN+rVV10": -2.4, "rev-vdW-DF2": -1.94, "optB88-vdW": -1.83, "spread": "0.57 eV (24%)"}, "vibrations": "estimated", "log10_prefactor_per_second_at_250_C": 12.6}, "log10_rate_of_the_fastest_reaction_per_site_per_second": {"r²SCAN+rVV10": [4.2, 4.1, 4.1], "rev-vdW-DF2": [4.2, 4.1, 4.1], "optB88-vdW": [4.2, 4.1, 4.1], "spread": [0.0, 0.0, 0.0]}}, "dried SiO₂": {"note": "These take the layer as given, though r²SCAN+rVV10 doesn't show it to stay at 350 °C.", "cell": "1.45 nm², with 109 atoms in the slab and its layer, 1×1 k-points and a cutoff of 540 eV", "doubts": ["Some of these results are doubtful; see the notes after them."], "whole_molecule": {"held_by": "no bond or hydrogen bond, going by distances", "shortest_distances_Å": {"its C to the face's H": 2.11}, "height_of_its_Ru_above_the_undisturbed_layer's_highest_heavy_atom_Å": 0.8, "bader_charge_of_the_bound_molecule_e": 0.04, "binding_energy_eV": {"r²SCAN+rVV10": -1.11, "rev-vdW-DF2": -1.0, "optB88-vdW": -1.39, "HSE06-D3(BJ)": -1.24, "ωB97M-V": -1.21, "spread": "0.39 eV (35%)"}, "vibrations": "estimated", "desorption": {"log10_prefactor_per_second_at_250_C": 18.2, "log10_rate_constant_per_second": {"r²SCAN+rVV10": [6.4, 8.6, 10.2], "rev-vdW-DF2": [7.6, 9.7, 11.0], "optB88-vdW": [3.0, 5.9, 7.9], "HSE06-D3(BJ)": [4.8, 7.4, 9.1], "ωB97M-V": [5.2, 7.7, 9.4], "spread": [4.6, 3.8, 3.1]}}}, "fastest_reaction_by_r²SCAN+rVV10_at_250_C": {"equation": "Ru(EtCp)₂ → RuC₁₄H₁₇* + H*", "doubts": ["Some of these results are doubtful; see the notes after them."], "sort": "a reaction in which the face's O–Si bond parts", "lengths_at_its_top_Å": {"O–Si, parting": 2.46, "H–O, forming": 2.2, "C–Si, forming": 1.92}, "barrier_eV": {"r²SCAN+rVV10": 0.66, "rev-vdW-DF2": 0.62, "optB88-vdW": 0.72, "HSE06-D3(BJ)": 0.8, "ωB97M-V": 0.91, "spread": "0.29 eV (44%)"}, "top_eV": {"r²SCAN+rVV10": -0.44, "rev-vdW-DF2": -0.38, "optB88-vdW": -0.67, "HSE06-D3(BJ)": -0.44, "ωB97M-V": -0.3, "spread": "0.37 eV (84%)"}, "reaction_energy_eV": {"r²SCAN+rVV10": -2.12, "rev-vdW-DF2": -1.95, "optB88-vdW": -2.23, "HSE06-D3(BJ)": -2.28, "ωB97M-V": -2.17, "spread": "0.33 eV (16%)"}, "vibrations": "estimated", "log10_prefactor_per_second_at_250_C": 13.2, "notes_on_the_results": {"doubts": ["Its saddle is so flat that the precursor's and the reacting atoms' vibrations show no unstable mode, so it may be only a shoulder."]}}, "log10_rate_of_the_fastest_reaction_per_site_per_second": {"r²SCAN+rVV10": [3.4, 2.6, 2.0], "rev-vdW-DF2": [2.7, 2.0, 1.2], "optB88-vdW": [4.1, 4.0, 3.4], "HSE06-D3(BJ)": [3.2, 2.5, 1.9], "ωB97M-V": [1.8, 1.2, 0.9], "spread": [2.3, 2.8, 2.5]}, "other_reactions": [{"equation": "[C₆H₅N]H* + Ru(EtCp)₂ → [C₆H₅N]Ru(EtCp)* + EtCpH, where the inhibitor's group is in square brackets", "r²SCAN+rVV10": {"top_eV": 1.78, "reaction_energy_with_the_by_product_in_the_gas_eV": 2.05}}], "notes_on_the_results": {"doubts": ["The bound precursor comes within 2.7 Å of its periodic image, so its energy includes that contact."]}}}, "comparison": {"about": "These are calculated steps on ideal slabs, and no forecast of whether or where a film grows, even where the methods agree. A rule that we built on such steps called 22 of 50 published cases of selective deposition rightly (44%), where always saying “no selectivity” gets 25. What follows comes from the same states as the rates above. The precursor's uptake is how often an empty site gains it for at least a second. Where the bound molecule stays that long, every collision is assumed to count, less any that a calculated saddle before that state turns back. Otherwise it's the collisions times the chance of its likeliest reaction that leaves its central atom there. It has a range where a product can fall back or carry that atom off, or where the whole molecule, if it ignored its neighbours, would fill most sites but leaves within a second, as the further step that uses that state up takes a second or no time. Where r²SCAN+rVV10 has a by-product leave within that second, its calculated exit is the further step, and gives no range. By our own criterion the inhibitor stays where a lone molecule takes the layer's form within 100 s at 100 Pa, and then can't return to the gas within a second. A form that loses an H to a metal, or an acidic one to a bare metallic nitride's N or a metal's adsorbed O (whose hop to the metal is assumed), stays instead unless it's over 0.2 eV uphill in free energy, with that H adsorbed or gone as H₂ at 0.1 Pa, and always where we lack the H's energy. The layer is then taken to be complete, unless heat removes one of its molecules, or takes one over the top of a scission on a metal (other than a β hydrogen's), within a second, which may only thin it, and the precursor then has no rate. Nor has it where a form that wouldn't last crosses such a top, or loses one of two fragments other than H, sooner than it returns to the gas. Otherwise, where no form stays the surface is taken to be clean, though a few molecules may still break there, and where only another form does, whose layer wasn't calculated, the precursor has no rate. A layer is full by our own cut-off on what a further molecule gains, and a missing molecule's site is as it was before the inhibitor came. Further bonds, cross-links and reactions of a molecule's leftover ligands are left out, and only a few sorts of loss were searched. A form that has given off a by-product is assumed not to return, though on a hydroxylated oxide it might, by taking a neighbouring OH's proton.", "the_inhibitor's_fate": {"Ru(0001)": {"note": "These leave out its decomposition, which has no calculated rate.", "r²SCAN+rVV10": ["stays unless it decomposes", "stays unless it decomposes", "stays unless it decomposes"], "rev-vdW-DF2": ["stays unless it decomposes", "stays unless it decomposes", "stays unless it decomposes"], "optB88-vdW": ["stays unless it decomposes", "stays unless it decomposes", "stays unless it decomposes"]}, "dried SiO₂": {"note": "These leave out its decomposition, which has no calculated rate.", "r²SCAN+rVV10": ["stays", "stays", "has no known fate (its layer's energies and a lone molecule's disagree)"], "rev-vdW-DF2": ["stays", "has no known fate (its layer's energies and a lone molecule's disagree)", "has no known fate (its layer's energies and a lone molecule's disagree)"], "optB88-vdW": ["stays", "stays", "has no known fate (its layer's energies and a lone molecule's disagree)"], "HSE06-D3(BJ)": ["stays", "stays", "has no known fate (its layer's energies and a lone molecule's disagree)"], "ωB97M-V": ["stays", "stays", "has no known fate (its layer's energies and a lone molecule's disagree)"]}}, "at_250_C": {"the inhibitor": "By r²SCAN+rVV10, on Ru(0001) the inhibitor stays unless it decomposes, and on dried SiO₂ it stays. On Ru(0001) one more molecule would still lower the free energy, by about 0.2 eV, so a real layer may be denser, and may block better. On Ru(0001) no rate is given for the layer's loss by heat. On dried SiO₂ the layer that we call full hides only 47% of the face, not counting any groups of the face's own. On dried SiO₂ no rate is given for the layer's loss by heat. By rev-vdW-DF2, on dried SiO₂ it has no known fate (its layer's energies and a lone molecule's disagree). The film's own surface is like Ru(0001), so in this model further doses of the inhibitor would fare on the film as they do there."}}, "run_times": {"about": "Measured hours of all the calculations that this pair draws on, most of which other records share. A card is a GPU.", "programs": ["dft", "dft", "PET-MAD-S 1.6.0", "dft-python", "simple-dftd3 1.7"], "r²SCAN+rVV10": {"core_hours": 1572.67, "card_hours": 0.26}, "rev-vdW-DF2": {"core_hours": 152.1}, "optB88-vdW": {"core_hours": 155.53}, "HSE06-D3(BJ)": {"core_hours": 41.7}, "ωB97M-V": {"core_hours": 196.11, "card_hours": 0.01}, "searches, and other runs": {"core_hours": 545.42, "card_hours": 0.25}}}